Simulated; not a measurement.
{"formula": "PaFe2B6", "space_group": "Immm", "property": "optical response and colour of a metal", "method": {"name": "r²SCAN", "program": "dft", "known_error": "In our tests on 21 metals, its reflectance near 633 nm missed the measured one by 4 percentage points in the median, but by 19 to 28 in copper, TiN and AuAl₂, and in an earlier test by 38 in VN."}, "notes": ["The spectrum is that of independent particles, without local fields or spin–orbit coupling. The free electrons' damping isn't calculated, but taken as 0.1 eV. The transitions between bands are smeared by 0.1 eV, and their lifetimes, which would smooth peaks and dips, are left out.", "A reflectance is a flat surface's at normal incidence, and the colour is that of its mirror reflection in daylight. They and ε are means over polarisations. The film is free-standing and has that mean ε, and the sunlight is AM1.5G. The sphere is far smaller than the wavelength, and a value for a range is a mean over photon energy.", "These are the figures of the magnetic order that is given, and can change much with that order. The plasma energy and colour can be far off if the moments are false. Correlation, which makes the electrons of a narrow f band heavier, is left out, so the real plasma energies are probably lower. r²SCAN misplaces the f levels of Pa, so the transitions from or to them are unreliable.", "The lowest plasmon is taken as the first energy at which ε₁ rises through zero with an ε₂ under 2, or under 5 if that zero is sharp. The strongest peak of energy loss can lie far higher. Over 8 eV ε₁ often grazes zero, so the plasmon can be many eV wide, and another zero could have counted. Its energy hasn't been tested against measurement.", "The remaining notes are on the crystal's structure and ground state.", "Few compounds of Pa have been made, so a missing competing phase is likelier than usual.", "DFT can miss strong correlation in the 5f bands of protactinium, so the real states at the Fermi level may be quite different.", "r²SCAN can give a metal moments that are too large, or that the real one lacks, and can choose the wrong order."], "structure": {"cell": {"a": 3.066, "b": 6.303, "c": 8.276}, "sites": [["Pa", "2a", 0, 0, 0], ["Fe", "4j", 0.5, 0, 0.3453], ["B", "4h", 0, 0.1442, 0.5], ["B", "8l", 0, 0.2401, 0.3049]], "relaxed_in": "r²SCAN", "starting_structure": "a calculated one, made by putting other elements into a structure from the Materials Project or the Crystallography Open Database and relaxing it with the learned potential PET-OMat"}, "values": {"unscreened_plasma_energy_of_free_electrons_eV": 2.81, "least_unscreened_plasma_energy_over_polarisations_eV": 2.72, "polarisation_of_plasmon_and_onset": "none, as they are those of the mean ε", "lowest_plasmon_eV": 21.85, "interband_onset_eV": null, "reflectance_percent": {"450 nm": 45, "550 nm": 56, "633 nm": 56, "650 nm": 55}, "permittivity_at_633_nm": {"ε1": 5.6, "ε2": 26}, "interband_ε2": {"0.5 eV": 47, "0.75 eV": 33, "1 eV": 33, "1.25 eV": 32, "1.5 eV": 27, "2 eV": 26, "3 eV": 11, "5 eV": 9.9}, "colour_CIELAB": {"L*": 79, "a*": -3, "b*": 10, "C*": 10}, "sunlight_absorbed_by_an_opaque_piece_percent": 45, "daylight_through_a_10_nm_film_percent": 20, "width_of_hyperbolic_range_eV": 0.0, "absorption_of_a_small_sphere_in_water_um2_per_um3": {"400 to 700 nm": 15, "700 to 1350 nm": 4.2}, "mean_interband_ε2_from_800_to_2500_nm": 33}, "ground_state": {"method": "r²SCAN", "program": "dft", "energy_above_hull_meV_per_atom": 0, "magnetic_order": "ferromagnetic"}, "notes_on_the_results": {"notes": ["The free electrons' plasma energy is 2.81 eV (2.9 along a, 2.8 along b and 2.7 along c). The mean ε₁ first rises through zero at 0.57 eV, but with an ε₂ of 45 that is too damped to count as a plasmon. The lowest zero that is sharp, or has little loss, is the plasmon at 21.85 eV.", "The mean ε₂ of the transitions between bands is already over 1 at 0.3 eV, the lowest energy that is looked at, so no onset is given. A clear window, in which it stays under 1 just above the plasmon, is looked for only where the plasmon lies under 5 eV.", "At 633 nm, by axis, ε is 16 + 29i along a, 2.2 + 28i along b and −1.2 + 20i along c. Depending on the polarisation, it reflects 55% along a, 58% along b and 55% along c, a contrast of 2 points by the unrounded values.", "The absorption of a small sphere of it in water has no strong, clear peak between 0.5 and 5 eV, but rises to 41 μm² per μm³ by 5 eV. The sphere's plasmon needs ε₁ near −3.5 and a small ε₂.", "From 6.29 eV to 8 eV, the highest that is looked at, ε₁ is negative for one polarisation and positive for another, and that is the widest of several such stretches. But to count as hyperbolic it has to be larger in size than ε₂ in both, and no such range is 0.05 eV wide. Within that stretch it comes nearest at 7.11 eV, where ε is −2.4 + 8.5i along a, 1.3 + 10i along b and 2.3 + 8.1i along c."]}, "run_times": {"this_property": ["r²SCAN single point with independent-particle optics (9 atoms, 1,152 k-points, 51 empty bands, k·p interpolation between the k-points, spin-polarised): 4.5 min on 16 vCPUs (Intel Xeon)."]}}